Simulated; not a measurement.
{"material": "amorphous SiO₂/largely crystalline HfO₂ with an oxide layer of 75% Be and 25% Ga", "family": "dipole layers between amorphous silica and largely crystalline hafnia", "design": {"dopant": "Ga", "codopant": "Be", "share": 75}, "added_cations_1e14_per_cm2": {"Be": 5.44, "Ga": 1.81}, "method": "Learned potentials made this structure. NEP89 quenched the two films, and PET-MAD relaxed them, and then, with every mass set to 25 u, melted the middle of the stack at 5000 K, held it at 3200 K for 4.5 ps, cooled it to 1400 K in 9 ps and then to 100 K, and relaxed it. r²SCAN at 500 eV (PAW, Γ point, dipole correction) then relaxed it for up to 12 steps, towards 0.12 eV/Å. Atoms tagged 0 stayed where the potentials put them, and those tagged 2 moved as one body. The undoped stacks' and crystalline oxides' values were calculated beforehand in the DFT code, with the same PAW files. A threshold shift is the vacuum step of a blank, which is the same stack with a layer of HfO₂, less this stack's.", "check_against_measurements": "This method missed its check: for six elements, differences between mean shifts were 0.32 V off, where 0.25 was allowed and predicting no change gives 0.44. That supports a large change's direction, and not its size. The other quantities are unchecked. No measured shift was compared for Be. No measured shift was compared for Ga.", "limits": "There is no silicon channel, gate metal or fixed charge, and the layer was put at the interface by hand. The potentials have no explicit long-range electrostatics. PET-MAD's energies favour large dipoles more than r²SCAN's do, so it probably exaggerates differences between layers. The slab's free faces can set its gap. The melt's height is fixed by an assumed volume for each oxide, which the added thickness mostly repeats.", "note": "This is one small glass. Its step scatters from glass to glass by 0.6 to 1.2 V, depending on the layer, so only the mean of many is a prediction. A state's shares are as the DFT code divides it among the atoms, and another division would give other shares.", "zero_of_the_shifts": "The blank only adds HfO₂ to HfO₂, which should shift nothing, yet its vacuum step lies 0.26 ± 0.05 V from that of the stack with no layer, for an unknown cause. So the zero of these shifts is unsure by about that much, and those from the blank were mostly more negative than the measured ones.", "threshold_shift_of_all_cells_V": {"mean": 0.144, "standard_error": 0.078, "cells": 127, "mean_from_the_stack_with_no_layer": 0.412}, "r2SCAN": {"vacuum_step_hafnia_less_silica_eV": -2.179, "slab_gap_eV": 4.21, "highest_filled_state_shares": {"O": 0.94, "Si": 0.04, "Hf": 0.0, "Ga": 0.0, "Be": 0.01}, "lowest_empty_state_shares": {"O": 0.4, "Si": 0.0, "Hf": 0.6, "Ga": 0.0, "Be": 0.0}, "threshold_shift_V": 0.686, "largest_force_left_eV_per_angstrom": 0.052, "dopants": {"Be": {"effective_coordination_number": 3.11, "oxygen_bond_angstrom": 1.556, "share_of_its_oxygens_on_Si": 0.44, "share_of_its_oxygens_on_Hf": 0.56}, "Ga": {"effective_coordination_number": 3.92, "oxygen_bond_angstrom": 1.854, "share_of_its_oxygens_on_Si": 0.25, "share_of_its_oxygens_on_Hf": 0.62}}, "Si_O_Si_bridges": 44, "oxygens_on_one_Si": 9, "O_O_bonds": 0}, "HSE06_on_that_structure": {"vacuum_step_hafnia_less_silica_eV": -2.331, "slab_gap_eV": 5.291}, "structure_from_the_learned_potentials": {"cell_angstrom": [10.5, 10.5, 28.0], "elements": "O Si Si O O Si Si O O Si O O Si O O O O O Si O O O O O O O O O Si O O Si O O O Si Si O O O Si O O O Si O O Si O O Si Si Si O Si O O O O Si O O Si Si Si O Si Si O O O O Hf Hf O Hf Hf O O O Hf Hf O O O O O O O O O O Hf O O O Hf Hf Hf O O O O O O Hf O Hf O O O O O O O O O Hf Hf Hf O O O Hf O O O Hf O O Hf Hf Hf O O Hf O O Hf O O Hf O Hf Ga O O Be O Be O O Be O O Be Be O O Be Ga", "tags": "10001011111010010011000010101010111011110000100001011100011010100010011012111211221212221212222112122111222112121122222121111112121121222211112211111111111111111", "positions_angstrom": [[10.382, 0.203, 9.907], [2.773, 7.508, 6.152], [5.548, 6.995, 6.956], [3.584, 1.217, 7.897], [2.57, 1.644, 10.228], [3.217, 6.475, 8.662], [10.449, 4.882, 10.617], [2.947, 3.043, 12.458], [4.756, 8.102, 11.69], [4.739, 9.72, 11.63], [8.299, 2.503, 9.294], [2.497, 7.604, 7.751], [1.831, 2.55, 11.324], [8.548, 8.969, 5.994], [0.393, 4.509, 6.73], [10.344, 7.708, 13.283], [6.854, 7.806, 7.468], [10.115, 5.268, 9.094], [3.916, 1.155, 9.479], [5.167, 6.061, 16.433], [9.142, 8.653, 8.564], [6.147, 5.694, 6.194], [2.276, 0.732, 5.764], [8.913, 0.657, 7.531], [1.187, 3.85, 10.648], [10.33, 0.14, 5.387], [0.834, 9.583, 12.152], [8.212, 4.478, 7.438], [10.421, 0.272, 11.529], [4.796, 1.503, 5.614], [9.16, 4.119, 11.263], [2.027, 4.667, 6.684], [3.006, 6.778, 10.19], [8.904, 0.008, 12.047], [5.199, 2.078, 9.832], [0.05, 9.358, 8.985], [5.345, 3.699, 9.629], [4.284, 10.207, 10.14], [6.186, 10.286, 12.084], [2.248, 7.761, 12.292], [6.69, 4.342, 6.895], [7.545, 0.778, 5.271], [4.416, 7.71, 6.0], [2.776, 3.269, 6.274], [7.479, 0.5, 11.438], [5.593, 3.934, 8.037], [2.401, 5.958, 5.716], [9.656, 5.201, 7.546], [9.346, 6.672, 6.935], [7.476, 2.103, 11.748], [8.824, 0.057, 5.999], [3.579, 6.983, 11.676], [0.631, 7.771, 11.732], [0.566, 8.26, 10.113], [1.202, 10.078, 6.092], [2.55, 5.073, 8.172], [4.798, 6.534, 8.316], [0.307, 6.174, 11.472], [4.063, 4.296, 10.32], [6.364, 1.635, 6.028], [6.674, 4.224, 10.412], [6.475, 1.238, 7.61], [7.927, 3.26, 10.696], [3.366, 1.736, 6.381], [7.773, 1.135, 8.593], [0.888, 9.844, 7.682], [4.934, 4.707, 15.588], [8.456, 7.984, 7.26], [6.737, 3.186, 5.783], [3.871, 5.67, 12.49], [7.434, 0.162, 9.841], [1.851, 8.677, 5.498], [4.742, 3.277, 18.668], [4.587, 2.236, 22.304], [8.019, 6.831, 17.29], [8.27, 3.1, 18.637], [0.969, 8.826, 18.619], [2.836, 1.087, 22.728], [3.211, 1.167, 15.138], [6.315, 9.852, 19.104], [2.834, 10.153, 21.2], [6.339, 10.152, 21.198], [0.04, 7.437, 15.761], [4.586, 3.488, 20.722], [6.242, 1.291, 15.473], [6.339, 8.779, 22.668], [9.837, 8.778, 22.68], [8.097, 8.74, 20.717], [10.112, 7.388, 18.448], [2.834, 6.34, 22.729], [4.529, 10.031, 17.122], [4.587, 0.764, 20.913], [9.834, 4.898, 21.204], [8.086, 6.016, 20.909], [6.337, 1.087, 22.727], [10.137, 2.173, 18.414], [8.121, 8.453, 18.577], [4.586, 7.486, 22.3], [2.381, 3.033, 14.538], [1.078, 8.74, 20.717], [8.089, 3.49, 20.72], [9.764, 9.815, 19.127], [6.28, 2.018, 18.679], [2.976, 2.194, 18.431], [1.085, 0.767, 20.911], [2.833, 4.899, 21.207], [4.585, 6.014, 20.914], [1.178, 3.477, 18.471], [8.158, 1.683, 17.107], [6.338, 3.528, 22.675], [2.983, 4.735, 19.036], [8.088, 0.767, 20.908], [2.806, 9.949, 19.057], [9.566, 5.338, 14.985], [1.085, 3.489, 20.724], [2.832, 8.779, 22.668], [6.336, 6.338, 22.727], [8.088, 2.234, 22.302], [6.336, 4.9, 21.204], [7.247, 2.95, 15.502], [4.587, 8.739, 20.717], [3.595, 10.192, 12.722], [7.96, 4.273, 17.028], [6.498, 0.409, 17.255], [0.785, 3.742, 13.875], [1.233, 5.18, 17.357], [9.786, 4.612, 18.975], [8.088, 7.486, 22.3], [3.419, 4.562, 15.077], [9.832, 3.526, 22.678], [10.038, 1.264, 16.359], [2.796, 0.684, 17.126], [1.083, 7.487, 22.301], [9.966, 10.472, 14.945], [9.833, 6.334, 22.729], [9.836, 10.148, 21.202], [9.836, 1.083, 22.729], [1.084, 6.015, 20.913], [4.485, 8.599, 18.641], [2.147, 9.337, 14.439], [1.328, 2.404, 16.424], [9.766, 5.904, 17.022], [2.836, 3.529, 22.68], [1.085, 2.233, 22.306], [0.364, 8.952, 14.738], [6.305, 4.646, 19.063], [0.652, 1.64, 11.997], [9.957, 3.932, 14.499], [2.738, 7.437, 18.297], [2.415, 5.923, 18.127], [7.879, 9.558, 17.0], [1.053, 10.241, 17.1], [3.728, 4.348, 11.799], [6.117, 4.305, 14.557], [9.179, 2.678, 14.999], [3.199, 10.442, 14.245], [10.149, 6.648, 14.443], [6.086, 7.426, 18.716], [5.119, 3.504, 16.725], [2.255, 9.254, 12.859], [6.491, 5.919, 17.688]]}, "structure_after_r2SCAN": {"cell_angstrom": [10.5, 10.5, 28.0], "elements": "O Si Si O O Si Si O O Si O O Si O O O O O Si O O O O O O O O O Si O O Si O O O Si Si O O O Si O O O Si O O Si O O Si Si Si O Si O O O O Si O O Si Si Si O Si Si O O O O Hf Hf O Hf Hf O O O Hf Hf O O O O O O O O O O Hf O O O Hf Hf Hf O O O O O O Hf O Hf O O O O O O O O O Hf Hf Hf O O O Hf O O O Hf O O Hf Hf Hf O O Hf O O Hf O O Hf O Hf Ga O O Be O Be O O Be O O Be Be O O Be Ga", "tags": "10001011111010010011000010101010111011110000100001011100011010100010011012111211221212221212222112122111222112121122222121111112121121222211112211111111111111111", "positions_angstrom": [[10.365, 0.231, 9.862], [2.773, 7.508, 6.152], [5.548, 6.995, 6.956], [3.584, 1.217, 7.897], [2.566, 1.697, 10.214], [3.217, 6.475, 8.662], [10.438, 4.941, 10.626], [2.884, 3.163, 12.417], [4.733, 8.174, 11.715], [4.73, 9.792, 11.649], [8.307, 2.507, 9.291], [2.497, 7.604, 7.751], [1.809, 2.627, 11.269], [8.548, 8.969, 5.994], [0.393, 4.509, 6.73], [10.232, 7.941, 13.152], [6.854, 7.806, 7.468], [10.115, 5.268, 9.094], [3.912, 1.19, 9.476], [4.929, 6.512, 16.185], [9.142, 8.653, 8.564], [6.147, 5.694, 6.194], [2.276, 0.732, 5.764], [8.913, 0.657, 7.531], [1.191, 3.932, 10.596], [10.33, 0.14, 5.387], [0.894, 9.705, 12.065], [8.212, 4.478, 7.438], [10.422, 0.35, 11.474], [4.796, 1.503, 5.614], [9.15, 4.162, 11.262], [2.027, 4.667, 6.684], [2.998, 6.833, 10.186], [8.92, 0.048, 12.015], [5.188, 2.114, 9.848], [0.05, 9.358, 8.985], [5.348, 3.73, 9.626], [4.275, 10.248, 10.152], [6.188, 10.337, 12.1], [2.226, 7.827, 12.315], [6.69, 4.342, 6.895], [7.545, 0.778, 5.271], [4.416, 7.71, 6.0], [2.776, 3.269, 6.274], [7.482, 0.535, 11.435], [5.593, 3.934, 8.037], [2.401, 5.958, 5.716], [9.656, 5.201, 7.546], [9.346, 6.672, 6.935], [7.478, 2.139, 11.737], [8.824, 0.057, 5.999], [3.555, 7.059, 11.672], [0.623, 7.845, 11.698], [0.598, 8.283, 10.09], [1.202, 10.078, 6.092], [2.55, 5.073, 8.172], [4.798, 6.534, 8.316], [0.282, 6.242, 11.48], [4.071, 4.359, 10.295], [6.364, 1.635, 6.028], [6.682, 4.251, 10.398], [6.475, 1.238, 7.61], [7.935, 3.288, 10.676], [3.366, 1.736, 6.381], [7.773, 1.135, 8.593], [0.888, 9.844, 7.682], [4.694, 5.137, 15.376], [8.456, 7.984, 7.26], [6.737, 3.186, 5.783], [3.854, 5.738, 12.468], [7.421, 0.176, 9.845], [1.851, 8.677, 5.498], [4.503, 3.735, 18.47], [4.33, 2.703, 22.101], [7.754, 7.289, 17.096], [8.015, 3.548, 18.441], [0.697, 9.243, 18.433], [2.579, 1.555, 22.525], [2.948, 1.488, 14.984], [6.07, 10.303, 18.904], [2.577, 10.62, 20.998], [6.082, 10.619, 20.996], [-0.225, 7.827, 15.629], [4.33, 3.956, 20.519], [5.997, 1.74, 15.278], [6.082, 9.246, 22.466], [9.58, 9.245, 22.477], [7.841, 9.208, 20.514], [9.827, 7.829, 18.286], [2.577, 6.807, 22.526], [4.279, 10.469, 16.94], [4.33, 1.231, 20.71], [9.577, 5.365, 21.002], [7.829, 6.484, 20.706], [6.081, 1.554, 22.524], [9.884, 2.635, 18.219], [7.859, 8.911, 18.374], [4.329, 7.954, 22.098], [2.164, 3.369, 14.405], [0.821, 9.208, 20.514], [7.832, 3.958, 20.517], [9.508, 10.276, 18.924], [6.02, 2.467, 18.5], [2.742, 2.655, 18.228], [0.829, 1.235, 20.709], [2.576, 5.367, 21.004], [4.328, 6.481, 20.711], [0.945, 3.904, 18.264], [7.896, 2.126, 16.929], [6.081, 3.996, 22.472], [2.737, 5.2, 18.842], [7.832, 1.234, 20.706], [2.546, 10.401, 18.863], [9.391, 5.665, 14.844], [0.828, 3.956, 20.522], [2.575, 9.247, 22.466], [6.079, 6.806, 22.524], [7.832, 2.701, 22.099], [6.079, 5.368, 21.001], [7.023, 3.386, 15.293], [4.33, 9.206, 20.514], [3.59, 10.283, 12.735], [7.724, 4.72, 16.831], [6.241, 0.86, 17.058], [0.593, 4.045, 13.668], [0.973, 5.618, 17.184], [9.515, 5.067, 18.783], [7.831, 7.954, 22.097], [3.155, 4.925, 14.966], [9.575, 3.993, 22.476], [9.771, 1.633, 16.177], [2.525, 1.098, 16.971], [0.826, 7.954, 22.098], [9.82, 10.844, 14.755], [9.576, 6.802, 22.526], [9.58, 10.616, 20.999], [9.579, 1.55, 22.527], [0.827, 6.482, 20.71], [4.219, 9.046, 18.444], [2.017, 9.577, 14.4], [1.076, 2.78, 16.257], [9.482, 6.306, 16.872], [2.579, 3.996, 22.477], [0.828, 2.701, 22.104], [0.197, 9.299, 14.578], [6.048, 5.123, 18.861], [0.609, 1.745, 11.936], [9.769, 4.276, 14.3], [2.475, 7.878, 18.11], [2.157, 6.365, 17.928], [7.646, 10.026, 16.8], [0.792, 10.65, 16.933], [3.699, 4.432, 11.751], [5.878, 4.722, 14.349], [8.958, 3.05, 14.818], [3.052, 10.706, 14.171], [9.96, 6.978, 14.335], [5.81, 7.878, 18.506], [4.94, 3.968, 16.543], [2.245, 9.345, 12.852], [6.22, 6.381, 17.467]]}, "run_times": ["melt and quench of 2 cells with the learned potential PET-MAD, 64 runs (161 atoms): 1,880 to 5,848 s each on 4 vCPUs (AMD EPYC, Intel Xeon).", "r²SCAN relaxation, 127 runs (161 atoms): 128 to 845 s each on 16 vCPUs (AMD EPYC, Intel Xeon).", "HSE06 single point, 4 runs (161 atoms): 317 to 617 s each on 16 vCPUs (AMD EPYC)."]}